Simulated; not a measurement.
{"formula": "Sc3RuIn3Ge2", "space_group": "P-62m", "property": "relaxed structure and formation energy", "method": {"name": "r²SCAN", "program": "dft", "known_error": "On alloys and other crystals with few anions or none in our tests, it missed measured formation enthalpies by 0.05 eV per atom and volumes by 1.5% on average. Its competing phases and elements may have used any of our builds. Put on one zero, their energies agreed within 0.13 meV per atom in nine of ten, but about one magnetic run in fifty ended in another state."}, "notes": ["A learned potential took the relaxation's first steps, and DFT finished it. No distortion of lower symmetry was looked for, except any that an order of spins or orbitals brings, so the crystal may be unstable against one.", "The hull is built from a list of measured and predicted phases of these elements, in the same method. Most of those were relaxed by a learned potential and then loosely by DFT, which in a few left the potential's cell as it was.", "In our tests the cohesive energies of 22 transition metals missed by 0.4 eV per atom on average, and a compound carries its elements' errors in proportion.", "The states at the Fermi level are averaged over about 0.1 eV.", "Our list of phases has no other structure of this formula, so none was compared."], "values": {"formation_energy_eV_per_atom": -0.592, "energy_above_hull_meV_per_atom": 66, "cohesive_energy_eV_per_atom": 4.3, "band_gap_eV": 0.0, "states_at_fermi_level_per_eV_per_atom": 0.3, "unenhanced_sommerfeld_coefficient_mJ_per_K2_per_mol_of_atoms": 0.72, "density_g_per_cm3": 6.7, "volume_Å3_per_atom": 19.99, "magnetic_order": "none", "dimensions_of_bonding": 3, "is_polar": false, "nearest_neighbours_Å": {"In–Ge": 2.71, "Ru–In": 2.72, "Sc–Ru": 2.85}, "neighbours": {"Sc": "1 Ru at 2.85 Å, 4 Ge at 2.99 Å and 6 In (2 at 3.22 and 4 at 3.24 Å)", "Ru": "6 In at 2.72 Å and 3 Sc at 2.85 Å", "In": "2 Ge at 2.71 Å, 2 Ru at 2.72 Å, 2 In at 3.06 Å and 6 Sc (2 at 3.22 and 4 at 3.24 Å)", "Ge": "3 In at 2.71 Å and 6 Sc at 2.99 Å"}, "shortest_distances_of_other_pairs_Å": {"Sc–Sc": 3.74}, "lowest_mixture_of_other_formulas": [{"formula": "ScIn3", "space_group": "Pm-3m", "share_of_atoms": 0.444, "formation_energy_eV_per_atom": -0.396, "structure_is_from": "the Materials Project"}, {"formula": "ScRuGe", "space_group": "P-62m", "share_of_atoms": 0.333, "formation_energy_eV_per_atom": -0.849, "structure_is_from": "the Materials Project"}, {"formula": "ScGe", "space_group": "Cmcm", "share_of_atoms": 0.222, "formation_energy_eV_per_atom": -0.895, "structure_is_from": "the Materials Project"}], "energy_above_that_mixture_meV_per_atom": 66}, "structure": {"cell": {"a": 7.088, "c": 4.135}, "sites": [["Sc", "3f", 0.4023, 0, 0], ["Ru", "1a", 0, 0, 0], ["In", "3g", 0.751, 0, 0.5], ["Ge", "2d", "1/3", "2/3", 0.5]], "relaxed_in": "r²SCAN", "before_relaxation": {"source": "a calculated one from the Alexandria database", "space_group": "P-62m", "cell": {"a": 7.147, "c": 4.133}, "sites": [["Sc", "3f", 0.4037, 0, 0], ["Ru", "1a", 0, 0, 0], ["In", "3g", 0.7497, 0, 0.5], ["Ge", "2d", "1/3", "2/3", 0.5]]}}, "notes_on_the_results": {"notes": ["The formation energy is relative to hcp Sc (ferromagnetic in r²SCAN, unlike the real metal; the moments lower that metal by about 40 meV per Sc atom), hcp Ru, tetragonal In and diamond Ge.", "No lower state came from starting with parallel spins."]}, "run_times": {"relaxation_and_ground_state": ["The learned potential PET-MAD, first guess at the structure, which DFT may not use (9 atoms): 10 s on 4 vCPUs (AMD EPYC).", "r²SCAN single point, 5 runs (9 atoms): from 8 s (96 k-points, spin-polarised) to 17 s (588 k-points) on 4 vCPUs (AMD EPYC), summing to 55 s.", "r²SCAN relaxation (9 atoms, 243 k-points, 5 steps): 11 s on 4 vCPUs (AMD EPYC).", "r²SCAN single point with band energies (9 atoms, 360 k-points, bands at 134 k-points): 16 s on 16 vCPUs (Intel Xeon).", "Together these used 9.3 vCPU-minutes."]}}